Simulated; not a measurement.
{"formula": "C10H18MnN4O10", "space_group": "C2/m", "property": "band gap and magnetic moments under pressure", "method": {"name": "r²SCAN+U+rVV10 (U = 1.7 eV on Mn), from cells of slightly less and more volume with the shape and atoms relaxed, at 0 K", "program": "dft", "known_error": "In our tests of r²SCAN on nine mostly stiff crystals without moments, the gap's dE/d ln V was on average 1.0 eV from the measured one and its dE/dP 7 meV per GPa, though a soft crystal's error per GPa can be many times that, and those tests say nothing of a magnet's slopes."}, "notes": ["Its molecules, chains or layers are only weakly bound to one another, so the modulus, and any slope per GPa, is rough.", "The remaining notes are on the crystal's structure and ground state.", "In our tests on oxides of divalent Mn or Ni, the gap in r²SCAN with a U was mostly too narrow, by up to 1.8 eV.", "r²SCAN+U+rVV10 can choose the wrong magnetic order, or give one to a crystal that really has none."], "caution": "Some of these results are doubtful; see the notes after them.", "values": {"gap_slope_with_pressure_meV_per_GPa": -167, "gap_slope_with_log_volume_eV": 3.69, "least_direct_gap_slope_with_log_volume_eV": 3.57, "log_moment_slope_with_log_volume": -0.01, "hydrostatic_bulk_modulus_GPa": 22.1}, "structure": {"cell": {"a": 18.991, "b": 6.489, "c": 6.176, "beta": 98.78}, "sites": [["N", "4i", 0.1081, 0, 0.8949], ["N", "4i", 0.1661, 0, 0.0465], ["H", "4i", 0.0638, 0, 0.57], ["H", "4i", 0.1808, 0, 0.432], ["H", "4i", 0.2742, 0, 0.1137], ["H", "4i", 0.3883, 0, 0.3748], ["H", "4i", 0.3959, 0, 0.1245], ["H", "8j", 0.0087, 0.3246, 0.7253], ["H", "8j", 0.0701, 0.3259, 0.2251], ["Mn", "2a", 0, 0, 0], ["C", "4i", 0.1133, 0, 0.6826], ["C", "4i", 0.1785, 0, 0.6064], ["C", "4i", 0.2296, 0, 0.9813], ["C", "4i", 0.2391, 0, 0.7611], ["C", "4i", 0.3119, 0, 0.6928], ["O", "4i", 0.3148, 0, 0.493], ["O", "4i", 0.3657, 0, 0.8438], ["O", "4i", 0.4237, 0, 0.2721], ["O", "8j", 0.0313, 0.234, 0.2519]], "relaxed_in": "r²SCAN+U+rVV10 (U = 1.7 eV on Mn)", "starting_structure": "a measured one from the Crystallography Open Database"}, "ground_state": {"method": "r²SCAN+U+rVV10", "program": "dft", "energy_above_hull_meV_per_atom": 186, "band_gap_eV": 1.52, "magnetic_order": "ferromagnetic", "kind_of_order_is_decided_in_this_method": false}, "notes_on_the_results": {"notes": ["With 2% less and more volume (steps of 0.02 in ln V), and the shape and atoms relaxed, in the same magnetic order, the pressure changes by +0.47 and −0.41 GPa, which is a bulk modulus of 22.1 GPa. Each 1% of volume changes a by 0.07%, b by 0.63% and c by 0.25%, and the angles too.", "The r²SCAN+U+rVV10 gap changes by −74 meV when squeezed and by +74 meV when stretched, so dE/d ln V is 3.69 eV and dE/dP is −167.1 meV per GPa.", "The least direct gap changes by −71 meV when squeezed and by +71 meV when stretched, so its dE/d ln V is 3.57 eV and its dE/dP is −161.6 meV per GPa.", "The integral of the spin density's size, which is 0.12 μB per atom, changes by +0.01% when squeezed and by −0.01% when stretched, so d ln m/d ln V is −0.01. The net moment doesn't change.", "In this method a strain lowers the structure's energy, so it is mechanically unstable, and these results are for it with its symmetry kept.", "The remaining notes are on the crystal's structure and ground state.", "Its volume ends 6% smaller than in the measured structure from which it began. The calculation leaves out thermal and zero-point expansion.", "The magnetic order is undecided, since the lowest states are too close to rank with confidence.", "The gap depends on the order: in r²SCAN+U+rVV10 and on the same k-points, another state, with opposed spins and no net moment, has a gap that is 0.06 eV wider."]}, "run_times": {"this_property": ["r²SCAN+U+rVV10 relaxation in a fixed cell, 7 runs (43 atoms, 120 k-points, spin-polarised): from 31 s (1 step) to 1.9 min (8 steps) on 16 vCPUs, summing to 6.9 min.", "r²SCAN+U+rVV10 single point with band energies, 3 runs (43 atoms, 120 k-points, bands at 37 k-points, spin-polarised): 36 to 64 s each on 16 vCPUs (Intel Xeon), summing to 2.3 min.", "Together these used 2.4 vCPU-hours."]}}